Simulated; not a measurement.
{"formula": "C16H12O2", "space_group": "P2_1", "property": "effective masses", "method": {"name": "r²SCAN+rVV10 without spin–orbit coupling or phonons, as the bare bands' conductivity masses, averaged over each edge's carriers at 300 K", "program": "The DFT code and BoltzTraP2 26.3.1"}, "notes": ["A carrier's mass is the harmonic mean over directions.", "The distance to the next band is the least at one k-point, among the states within 0.1 eV of the edge.", "A density-of-states mass gives the effective density of states at 300 K, and can lie under the conductivity mass where a band isn't parabolic.", "Values are capped at 50 mₑ. A heavier mass is only rough, and the interpolation's noise can make it far too light.", "Coordinates of k are in the reciprocal axes of the conventional cell.", "The remaining notes are on the crystal's structure and ground state.", "In a crystal of molecules, the gap in r²SCAN+rVV10 was typically 35 to 45% narrower than by G₀W₀ in our tests."], "caution": "Some of these results are doubtful; see the notes after them.", "structure": {"cell": {"a": 8.292, "b": 5.852, "c": 11.686, "beta": 97.12}, "sites": [["C", "2a", 0.0136, 0, 0.1998], ["C", "2a", 0.0149, 0.1434, 0.9071], ["C", "2a", 0.0821, 0.81, 0.1535], ["C", "2a", 0.1408, 0.3106, 0.5337], ["C", "2a", 0.1545, 0.5172, 0.8153], ["C", "2a", 0.1833, 0.1631, 0.9242], ["C", "2a", 0.252, 0.3519, 0.8764], ["C", "2a", 0.257, 0.693, 0.77], ["C", "2a", 0.2506, 0.2613, 0.4441], ["C", "2a", 0.2684, 0.4233, 0.3588], ["C", "2a", 0.3353, 0.0554, 0.4414], ["C", "2a", 0.366, 0.3804, 0.2731], ["C", "2a", 0.4248, 0.4089, 0.875], ["C", "2a", 0.4345, 0.6421, 0.8173], ["C", "2a", 0.4339, 0.012, 0.3557], ["C", "2a", 0.4497, 0.174, 0.2702], ["H", "2a", 0.0431, 0.4965, 0.059], ["H", "2a", 0.0134, 0.3051, 0.4954], ["H", "2a", 0.088, 0.1295, 0.2469], ["H", "2a", 0.1573, 0.1881, 0.6044], ["H", "2a", 0.1621, 0.4831, 0.5678], ["H", "2a", 0.213, 0.7924, 0.1629], ["H", "2a", 0.2038, 0.5846, 0.3597], ["H", "2a", 0.2589, 0.0355, 0.9724], ["H", "2a", 0.3256, 0.9286, 0.5082], ["H", "2a", 0.3797, 0.5081, 0.2077], ["H", "2a", 0.4652, 0.7629, 0.8888], ["H", "2a", 0.4994, 0.851, 0.3566], ["O", "2a", 0.211, 0.8479, 0.7054], ["O", "2a", 0.46, 0.7912, 0.0862]], "relaxed_in": "r²SCAN+rVV10", "starting_structure": "a measured one from the Crystallography Open Database"}, "values": {"electron_mass_mₑ": 15, "electron_masses_by_direction_mₑ": {"along b": 5.1, "at 6° from a": "over 50", "at 6° from the normal to the ab plane": "over 50"}, "electron_density_of_states_mass_mₑ": 16, "effective_density_of_conduction_states_at_300_K_per_cm3": 1.6e+21, "conduction_bottom_at": "near k = (0.47, 0.43, −0.02)", "distance_to_the_next_conduction_band_eV": 0.0, "hole_mass_mₑ": 23, "hole_masses_by_direction_mₑ": {"at 5° from [10−1]": 14, "at 24° from [101]": 33, "along b": 36}, "hole_density_of_states_mass_mₑ": 12, "effective_density_of_valence_states_at_300_K_per_cm3": 1e+21, "valence_top_at": "zone-boundary point k = (0, 0, 0.5)", "distance_to_the_next_valence_band_eV": 0.0}, "ground_state": {"method": "r²SCAN+rVV10", "program": "dft", "energy_above_hull_meV_per_atom": 189, "magnetic_order": "none"}, "notes_on_the_results": {"notes": ["Electrons, whose edge lies at a point near k = (0.47, 0.43, −0.02): 5.10 mₑ along b, 130 at 6° from a and 990 at 6° from the normal to the ab plane, with a harmonic mean of 14.6. Their density-of-states mass, with all bands and valleys, is 15.7 mₑ. At the edge's own wavevector, the next band lies 0.02 eV higher. Among the states within 0.1 eV of the edge, that vertical distance falls to zero.", "A check of the slopes at some points suggests that the interpolation makes the holes about 8% too heavy.", "The remaining notes are on the crystal's structure and ground state.", "Its volume ends 7% smaller than in the measured structure from which it began. The calculation leaves out thermal and zero-point expansion."], "on_the_method": {"known_error": "We have no test on crystals of molecules or on bands as narrow as its electrons' and holes', whose masses depend strongly on the functional, and whose real carriers often hop as small polarons."}}, "run_times": {"this_property": ["r²SCAN+rVV10 single point with band energies, 6 runs (60 atoms, 18 k-points): from 7 s (bands at 1 k-point) to 3.5 min (bands at 320 k-points) on 16 vCPUs (Intel Xeon), summing to 10 min.", "BoltzTraP2, band interpolation and Boltzmann transport (60 atoms, 4 bands, 403 irreducible k-points): 3 s on 4 vCPUs (AMD EPYC).", "Together these used 2.7 vCPU-hours."]}}